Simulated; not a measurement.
{"formula": "CaZnOSe", "space_group": "Pnma", "property": "band gap", "method": {"name": "HSE06, without phonons or spin–orbit coupling, but for the values that name the coupling", "program": "dft", "known_error": "In our tests on 150 semiconductors to which it gave 1 to 4 eV, HSE06 missed the measured gap by 0.3 eV on average, and was up to about 1 eV too narrow in ionic ones."}, "values": {"band_gap_eV": 3.2, "gap_type": "direct", "valence_top_at": "Γ", "conduction_bottom_at": "Γ", "least_direct_gap_eV": 3.2, "band_gap_with_spin_orbit_eV": 3.17}, "structure": {"cell": {"a": 5.887, "b": 3.872, "c": 13.339}, "sites": [["Ca", "4c", 0.2426, 0.25, 0.0961], ["Zn", "4c", 0.1456, 0.25, 0.8081], ["O", "4c", 0.3106, 0.25, 0.6839], ["Se", "4c", 0.2397, 0.25, 0.4141]], "relaxed_in": "r²SCAN", "starting_structure": "a calculated one from the Open Quantum Materials Database"}, "ground_state": {"method": "r²SCAN", "program": "dft", "energy_above_hull_meV_per_atom": 36, "band_gap_eV": 2.66, "magnetic_order": "none"}, "notes_on_the_results": {"notes": ["The gap with spin–orbit coupling is HSE06's, less the 0.03 eV that the coupling takes from the gap in r²SCAN on this structure."]}, "run_times": {"this_property": ["HSE06 single point with band energies (16 atoms, 30 k-points, bands at 3 k-points): 17 s on 16 vCPUs (AMD EPYC).", "r²SCAN+SOC single point with band energies (16 atoms, 30 k-points, with a search for the band edges over many further k-points): 34 s on 16 vCPUs (Intel Xeon).", "Together these used 14 vCPU-minutes.", "Of these, the runs added for a study of the band edges with spin–orbit coupling (methods run: r²SCAN+SOC) used 9.1 vCPU-minutes.", "A calculation may also rest on runs that weren't added for it."]}}